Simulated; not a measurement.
{"formula": "Ca2Pt4Sn3Sb", "space_group": "P-4m2", "property": "electric field gradients and quadrupole couplings", "method": {"name": "r²SCAN", "program": "dft", "known_error": "These runs use's own PAW data, which differ from the ground state's."}, "notes": ["The gradients are for atoms at rest. Vzz is the tensor's principal value of largest size. A coupling is the size of eQVzz/h, for the isotope's tabulated quadrupole moment Q (Stone, IAEA, INDC(NDS)-0833, 2021). A site's number counts its element's sites in the structure's order.", "Spin–orbit coupling is left out, which can move the gradients at and beside Pt, Sn and Sb. In our tests it moved some heavy elements' by next to nothing, and Bi's in Bi₂Se₃ by over half."], "caution": "Some of these results are doubtful; see the notes after them.", "structure": {"cell": {"a": 4.63, "c": 10.524}, "sites": [["Ca", "2g", 0, 0.5, 0.2385], ["Pt", "1a", 0, 0, 0], ["Pt", "1b", 0.5, 0.5, 0], ["Pt", "2g", 0, 0.5, 0.6274], ["Sn", "1c", 0.5, 0.5, 0.5], ["Sn", "2g", 0, 0.5, 0.8753], ["Sb", "1d", 0, 0, 0.5]], "relaxed_in": "r²SCAN", "starting_structure": "a calculated one from the Alexandria database"}, "values": {"sites": {"Ca": {"Vzz_1e21_V_per_m2": 0.36, "asymmetry": 0.9, "isotope": "43Ca", "quadrupole_coupling_size_MHz": 0.356, "highest_NQR_line_MHz": 0.07}, "Pt1": {"Vzz_1e21_V_per_m2": 5.84, "asymmetry": 0.0, "Vzz_axis": "along c"}, "Pt2": {"Vzz_1e21_V_per_m2": 6.83, "asymmetry": 0.0, "Vzz_axis": "along c"}, "Pt3": {"Vzz_1e21_V_per_m2": -5.01, "asymmetry": 0.79, "Vzz_axis": "along c (towards a neighbouring Sn)"}, "Sn1": {"Vzz_1e21_V_per_m2": -13.4, "asymmetry": 0.0}, "Sn2": {"Vzz_1e21_V_per_m2": -3.52, "asymmetry": 0.13}, "Sb": {"Vzz_1e21_V_per_m2": -12.9, "asymmetry": 0.0, "isotope": "121Sb", "quadrupole_coupling_size_MHz": 170, "highest_NQR_line_MHz": 50.9}}}, "ground_state": {"method": "r²SCAN", "program": "dft", "energy_above_hull_meV_per_atom": 98, "magnetic_order": "none"}, "notes_on_the_results": {"notes": ["By Löwdin's projections in the DFT code, Pt1's d orbitals hold 9.15 electrons, and dxy + dx²−y² − (dxz + dyz)/2 − dz² is −0.04, with z along the axis of Vzz; Pt2's d orbitals hold 9.15 electrons, and dxy + dx²−y² − (dxz + dyz)/2 − dz² is −0.04, with z along the axis of Vzz; Pt3's d orbitals hold 9.11 electrons, and dxy + dx²−y² − (dxz + dyz)/2 − dz² is −0.07, with z along the axis of Vzz. These counts move charge from anions to cations, so they compare only between sites with like neighbours, and to about 0.03 electron. A positive imbalance makes Vzz more positive, but uneven p orbitals, which aren't counted, often outweigh it.", "The gradient at Pt1, Pt2 and Pt3 is what is left of large parts that cancel.", "At Ca, Sn1, Sn2 and Sb, a coarser mesh of k-points may change the gradient by up to a quarter, or by 0.04 × 10²¹ V/m² where it is small.", "We haven't compared a gradient at Pt1, Pt2 and Pt3 with measurement, so the known error doesn't cover it.", "Where the asymmetry is near 1, Vzz's sign and axis say little."]}, "run_times": {"this_property": ["r²SCAN single point with electric field gradients (10 atoms, 1,800 k-points): 1.7 min on 4 vCPUs (Intel Xeon).", "r²SCAN single point with electric field gradients on a coarser k-mesh as a check (10 atoms, 784 k-points): 68 s on 4 vCPUs (Intel Xeon).", "r²SCAN single point (10 atoms, 384 k-points): 32 s on 4 vCPUs (Intel Xeon).", "Together these used 13 vCPU-minutes."]}}